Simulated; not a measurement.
{"material": "amorphous Si₀.₆Al₀.₄O₁.₁N₀.₄₇ on GaN", "family": "amorphous insulators on GaN and silicon carbide", "design": {"channel": "GaN", "host": "Si", "guest": "Al", "share": 0.4, "nitrogen": 0.3}, "what": "one periodic stack of amorphous Si₀.₆Al₀.₄O₁.₁N₀.₄₇ and GaN(0001), with two interfaces", "formula": "Al20Ga120H18N146O60Si30", "method": "Quenched from the melt with the learned potential PET-MAD, and partly relaxed in r²SCAN with the channel's inner planes held. The barriers use this stack's line-up, HSE06 edges for the channel, and dielectric-dependent PBE0 edges for the vibrating glass. The channel is two mirrored halves, whose backs are capped with hydrogen and face each other across a gap.", "check_against_measurements": {"summary": "Barriers for holes were compared with 18 photoemission values from three groups, mostly of simple oxides on GaN. A change of insulator within one group's values was 0.63 eV off, against 1.03 eV for predicting no change, but among the metal oxides alone it was hardly better than predicting no change. Barriers for electrons failed the same check (1.6 eV off, no better than no change), and oxynitrides, the interface's own dipole and the other properties are unchecked.", "properties": {"barrier for holes": {"bar": "missed, with an error in a change of 0.63 eV, where 0.5 was allowed and predicting no change gives 1.03", "least_change_taken_as_resolved": "0.65 eV"}}, "failed": {"barrier for electrons": "an error in a change of 1.63 eV, against a bar of 0.50 and 1.60 for predicting no change"}}, "known_limit": "Against 12 measured cases on GaN and SiC, ten of this method's conduction edges were within about 0.8 eV, as often high as low. MgO's was about 3 eV too low, and that of an oxide of Al and Ti 1.5 eV too high. So a change in the barrier for electrons between insulators was no better than predicting none.", "caveats": ["By our own rule, a cell is partly crystallised if its cations' strongest Bragg peak is over half a perfect crystal's. Glassy ones have 0.15 to 0.4 of it, and some lie between.", "The hybrid's gaps of these glasses can miss those of real films by about 2 eV either way. Silica's is 9.9 eV against a measured 8.9 (Afanas'ev and Stesmans, 2000), and MgO's barriers on GaN are 2.3 eV for holes and 0.1 for electrons, against a measured 1.2 and 2.8 (Supardan and colleagues, 2019)."], "against_photoemission": "This very pair wasn't compared. In the check's SiO₂ on GaN, the barrier for holes is within 0.1 eV of the median of 2 series of measurements (whose values span 1.2 eV). Nitrogen moves the valence edge, and this design may miss by another amount.", "quench_ps": 13.8, "partly_crystallised": false, "strongest_bragg_peak_of_the_cations": 0.262, "barriers_ev": {"electrons": 3.578, "holes": -0.45}, "r2scan_gap_at_one_k_point_ev": 0.326, "largest_force_left_ev_angstrom": 0.109, "structure_from_learned_potential": {"lattice_angstrom": [[9.567, 5.524, 0.0], [-9.567, 5.524, 0.0], [0.0, 0.0, 47.397]], "sites_fractional": [["Ga", 0.992, 0.5075, 0.5942], ["Ga", 0.1616, 0.8377, 0.5901], ["Ga", 0.0017, 0.0154, 0.5917], ["Ga", 0.1572, 0.3394, 0.5927], ["Ga", 0.327, 0.6691, 0.5949], ["Ga", 0.3322, 0.1743, 0.5928], ["Ga", 0.494, 0.5042, 0.5949], ["Ga", 0.6655, 0.8362, 0.585], ["Ga", 0.4908, 0.9977, 0.5869], ["Ga", 0.6583, 0.3256, 0.5927], ["Ga", 0.8334, 0.6737, 0.5896], ["Ga", 0.8222, 0.1656, 0.5883], ["N", 0.1621, 0.6702, 0.5784], ["N", 0.3269, 0.0043, 0.5778], ["N", 0.1711, 0.1799, 0.5773], ["N", 0.3274, 0.5042, 0.5801], ["N", 0.4946, 0.8298, 0.5782], ["N", 0.5004, 0.3406, 0.5801], ["N", 0.6622, 0.6671, 0.5787], ["N", 0.8311, 0.001, 0.5763], ["N", 0.6556, 0.1653, 0.5757], ["N", 0.8232, 0.4976, 0.5795], ["N", 0.0008, 0.8459, 0.5775], ["N", 0.9917, 0.3385, 0.5786], ["Ga", 0.166, 0.6664, 0.5374], ["Ga", 0.3311, 0.0009, 0.5364], ["Ga", 0.1679, 0.1691, 0.5369], ["Ga", 0.3323, 0.5002, 0.5382], ["Ga", 0.4974, 0.8314, 0.536], ["Ga", 0.5002, 0.3344, 0.538], ["Ga", 0.6655, 0.6645, 0.5365], ["Ga", 0.835, 0.0009, 0.5355], ["Ga", 0.6659, 0.1676, 0.5355], ["Ga", 0.8326, 0.4984, 0.5375], ["Ga", 0.001, 0.8359, 0.5366], ["Ga", 0.0004, 0.3351, 0.5373], ["N", 0.0, 0.5, 0.5237], ["N", 0.1667, 0.8333, 0.5237], ["N", 0.0, 0.0, 0.5237], ["N", 0.1667, 0.3333, 0.5237], ["N", 0.3333, 0.6667, 0.5237], ["N", 0.3333, 0.1667, 0.5237], ["N", 0.5, 0.5, 0.5237], ["N", 0.6667, 0.8333, 0.5237], ["N", 0.5, 0.0, 0.5237], ["N", 0.6667, 0.3333, 0.5237], ["N", 0.8333, 0.6667, 0.5237], ["N", 0.8333, 0.1667, 0.5237], ["Ga", 0.0, 0.5, 0.4824], ["Ga", 0.1667, 0.8333, 0.4824], ["Ga", 0.0, 0.0, 0.4824], ["Ga", 0.1667, 0.3333, 0.4824], ["Ga", 0.3333, 0.6667, 0.4824], ["Ga", 0.3333, 0.1667, 0.4824], ["Ga", 0.5, 0.5, 0.4824], ["Ga", 0.6667, 0.8333, 0.4824], ["Ga", 0.5, 0.0, 0.4824], ["Ga", 0.6667, 0.3333, 0.4824], ["Ga", 0.8333, 0.6667, 0.4824], ["Ga", 0.8333, 0.1667, 0.4824], ["N", 0.1667, 0.6667, 0.4689], ["N", 0.3333, 1.0, 0.4689], ["N", 0.1667, 0.1667, 0.4689], ["N", 0.3333, 0.5, 0.4689], ["N", 0.5, 0.8333, 0.4689], ["N", 0.5, 0.3333, 0.4689], ["N", 0.6667, 0.6667, 0.4689], ["N", 0.8333, 1.0, 0.4689], ["N", 0.6667, 0.1667, 0.4689], ["N", 0.8333, 0.5, 0.4689], ["N", 0.0, 0.8333, 0.4689], ["N", 1.0, 0.3333, 0.4689], ["Ga", 0.1667, 0.6667, 0.4276], ["Ga", 0.3333, 1.0, 0.4276], ["Ga", 0.1667, 0.1667, 0.4276], ["Ga", 0.3333, 0.5, 0.4276], ["Ga", 0.5, 0.8333, 0.4276], ["Ga", 0.5, 0.3333, 0.4276], ["Ga", 0.6667, 0.6667, 0.4276], ["Ga", 0.8333, 1.0, 0.4276], ["Ga", 0.6667, 0.1667, 0.4276], ["Ga", 0.8333, 0.5, 0.4276], ["Ga", 0.0, 0.8333, 0.4276], ["Ga", 1.0, 0.3333, 0.4276], ["N", 0.0, 0.5, 0.4141], ["N", 0.1667, 0.8333, 0.4141], ["N", 0.0, 0.0, 0.4141], ["N", 0.1667, 0.3333, 0.4141], ["N", 0.3333, 0.6667, 0.4141], ["N", 0.3333, 0.1667, 0.4141], ["N", 0.5, 0.5, 0.4141], ["N", 0.6667, 0.8333, 0.4141], ["N", 0.5, 0.0, 0.4141], ["N", 0.6667, 0.3333, 0.4141], ["N", 0.8333, 0.6667, 0.4141], ["N", 0.8333, 0.1667, 0.4141], ["Ga", 0.0, 0.5, 0.3728], ["Ga", 0.1667, 0.8333, 0.3728], ["Ga", 0.0, 0.0, 0.3728], ["Ga", 0.1667, 0.3333, 0.3728], ["Ga", 0.3333, 0.6667, 0.3728], ["Ga", 0.3333, 0.1667, 0.3728], ["Ga", 0.5, 0.5, 0.3728], ["Ga", 0.6667, 0.8333, 0.3728], ["Ga", 0.5, 0.0, 0.3728], ["Ga", 0.6667, 0.3333, 0.3728], ["Ga", 0.8333, 0.6667, 0.3728], ["Ga", 0.8333, 0.1667, 0.3728], ["N", 0.1667, 0.6667, 0.3593], ["N", 0.3333, 1.0, 0.3593], ["N", 0.1667, 0.1667, 0.3593], ["N", 0.3333, 0.5, 0.3593], ["N", 0.5, 0.8333, 0.3593], ["N", 0.5, 0.3333, 0.3593], ["N", 0.6667, 0.6667, 0.3593], ["N", 0.8333, 1.0, 0.3593], ["N", 0.6667, 0.1667, 0.3593], ["N", 0.8333, 0.5, 0.3593], ["N", 0.0, 0.8333, 0.3593], ["N", 1.0, 0.3333, 0.3593], ["H", 0.3333, 1.0, 0.3378], ["H", 0.1667, 0.1667, 0.3378], ["H", 0.3333, 0.5, 0.3378], ["H", 0.5, 0.8333, 0.3378], ["H", 0.6667, 0.6667, 0.3378], ["H", 0.6667, 0.1667, 0.3378], ["H", 0.8333, 0.5, 0.3378], ["H", 0.0, 0.8333, 0.3378], ["H", 1.0, 0.3333, 0.3378], ["Ga", 0.0046, 0.5002, 0.9954], ["Ga", 0.1698, 0.8382, 0.0009], ["Ga", 0.017, 0.99, 0.0029], ["Ga", 0.1788, 0.3356, 1.0], ["Ga", 0.3534, 0.6735, 0.0], ["Ga", 0.3473, 0.1675, 0.9991], ["Ga", 0.5136, 0.5024, 0.0019], ["Ga", 0.6874, 0.8413, 0.9935], ["Ga", 0.5173, 0.0033, 0.9963], ["Ga", 0.6719, 0.3313, 0.0009], ["Ga", 0.836, 0.6668, 0.0012], ["Ga", 0.8435, 0.165, 0.0064], ["N", 0.1759, 0.668, 0.0103], ["N", 0.3459, 0.9979, 0.0128], ["N", 0.1769, 0.1665, 0.0128], ["N", 0.3433, 0.5023, 0.0138], ["N", 0.5194, 0.8418, 0.0119], ["N", 0.5063, 0.3335, 0.0147], ["N", 0.6725, 0.6744, 0.0136], ["N", 0.8505, 0.0004, 0.0133], ["N", 0.6771, 0.1667, 0.0145], ["N", 0.8398, 0.4992, 0.0123], ["N", 0.9996, 0.8209, 0.0175], ["N", 0.0099, 0.3367, 0.0122], ["Ga", 0.1677, 0.6668, 0.0535], ["Ga", 0.3356, 0.9996, 0.0541], ["Ga", 0.1685, 0.167, 0.0546], ["Ga", 0.3352, 0.501, 0.0549], ["Ga", 0.5039, 0.8361, 0.0534], ["Ga", 0.5001, 0.333, 0.0553], ["Ga", 0.6675, 0.669, 0.0545], ["Ga", 0.834, 0.997, 0.0551], ["Ga", 0.6657, 0.1659, 0.0555], ["Ga", 0.8346, 0.5003, 0.0541], ["Ga", 0.9995, 0.8312, 0.057], ["Ga", 0.0027, 0.336, 0.0548], ["N", 0.0, 0.5, 0.0683], ["N", 0.1667, 0.8333, 0.0683], ["N", 0.0, 0.0, 0.0683], ["N", 0.1667, 0.3333, 0.0683], ["N", 0.3333, 0.6667, 0.0683], ["N", 0.3333, 0.1667, 0.0683], ["N", 0.5, 0.5, 0.0683], ["N", 0.6667, 0.8333, 0.0683], ["N", 0.5, 0.0, 0.0683], ["N", 0.6667, 0.3333, 0.0683], ["N", 0.8333, 0.6667, 0.0683], ["N", 0.8333, 0.1667, 0.0683], ["Ga", 0.0, 0.5, 0.1096], ["Ga", 0.1667, 0.8333, 0.1096], ["Ga", 0.0, 0.0, 0.1096], ["Ga", 0.1667, 0.3333, 0.1096], ["Ga", 0.3333, 0.6667, 0.1096], ["Ga", 0.3333, 0.1667, 0.1096], ["Ga", 0.5, 0.5, 0.1096], ["Ga", 0.6667, 0.8333, 0.1096], ["Ga", 0.5, 0.0, 0.1096], ["Ga", 0.6667, 0.3333, 0.1096], ["Ga", 0.8333, 0.6667, 0.1096], ["Ga", 0.8333, 0.1667, 0.1096], ["N", 0.1667, 0.6667, 0.1231], ["N", 0.3333, 1.0, 0.1231], ["N", 0.1667, 0.1667, 0.1231], ["N", 0.3333, 0.5, 0.1231], ["N", 0.5, 0.8333, 0.1231], ["N", 0.5, 0.3333, 0.1231], ["N", 0.6667, 0.6667, 0.1231], ["N", 0.8333, 1.0, 0.1231], ["N", 0.6667, 0.1667, 0.1231], ["N", 0.8333, 0.5, 0.1231], ["N", 0.0, 0.8333, 0.1231], ["N", 1.0, 0.3333, 0.1231], ["Ga", 0.1667, 0.6667, 0.1644], ["Ga", 0.3333, 1.0, 0.1644], ["Ga", 0.1667, 0.1667, 0.1644], ["Ga", 0.3333, 0.5, 0.1644], ["Ga", 0.5, 0.8333, 0.1644], ["Ga", 0.5, 0.3333, 0.1644], ["Ga", 0.6667, 0.6667, 0.1644], ["Ga", 0.8333, 1.0, 0.1644], ["Ga", 0.6667, 0.1667, 0.1644], ["Ga", 0.8333, 0.5, 0.1644], ["Ga", 0.0, 0.8333, 0.1644], ["Ga", 1.0, 0.3333, 0.1644], ["N", 0.0, 0.5, 0.1779], ["N", 0.1667, 0.8333, 0.1779], ["N", 0.0, 0.0, 0.1779], ["N", 0.1667, 0.3333, 0.1779], ["N", 0.3333, 0.6667, 0.1779], ["N", 0.3333, 0.1667, 0.1779], ["N", 0.5, 0.5, 0.1779], ["N", 0.6667, 0.8333, 0.1779], ["N", 0.5, 0.0, 0.1779], ["N", 0.6667, 0.3333, 0.1779], ["N", 0.8333, 0.6667, 0.1779], ["N", 0.8333, 0.1667, 0.1779], ["Ga", 0.0, 0.5, 0.2192], ["Ga", 0.1667, 0.8333, 0.2192], ["Ga", 0.0, 0.0, 0.2192], ["Ga", 0.1667, 0.3333, 0.2192], ["Ga", 0.3333, 0.6667, 0.2192], ["Ga", 0.3333, 0.1667, 0.2192], ["Ga", 0.5, 0.5, 0.2192], ["Ga", 0.6667, 0.8333, 0.2192], ["Ga", 0.5, 0.0, 0.2192], ["Ga", 0.6667, 0.3333, 0.2192], ["Ga", 0.8333, 0.6667, 0.2192], ["Ga", 0.8333, 0.1667, 0.2192], ["N", 0.1667, 0.6667, 0.2327], ["N", 0.3333, 1.0, 0.2327], ["N", 0.1667, 0.1667, 0.2327], ["N", 0.3333, 0.5, 0.2327], ["N", 0.5, 0.8333, 0.2327], ["N", 0.5, 0.3333, 0.2327], ["N", 0.6667, 0.6667, 0.2327], ["N", 0.8333, 1.0, 0.2327], ["N", 0.6667, 0.1667, 0.2327], ["N", 0.8333, 0.5, 0.2327], ["N", 0.0, 0.8333, 0.2327], ["N", 1.0, 0.3333, 0.2327], ["H", 0.3333, 1.0, 0.2542], ["H", 0.1667, 0.1667, 0.2542], ["H", 0.3333, 0.5, 0.2542], ["H", 0.5, 0.8333, 0.2542], ["H", 0.6667, 0.6667, 0.2542], ["H", 0.6667, 0.1667, 0.2542], ["H", 0.8333, 0.5, 0.2542], ["H", 0.0, 0.8333, 0.2542], ["H", 1.0, 0.3333, 0.2542], ["Si", 0.5971, 0.5762, 0.8835], ["Al", 0.4441, 0.3551, 0.7489], ["N", 0.5308, 0.1959, 0.6901], ["Si", 0.5201, 0.5368, 0.6654], ["O", 0.6418, 0.6967, 0.6732], ["O", 0.0448, 0.4483, 0.7282], ["Al", 0.0308, 0.0062, 0.8143], ["Si", 0.5019, 0.0316, 0.6941], ["O", 0.9364, 0.8696, 0.8361], ["O", 0.5397, 0.4155, 0.8763], ["O", 0.6732, 0.0938, 0.8304], ["O", 0.6215, 0.037, 0.6719], ["N", 0.1563, 0.175, 0.6776], ["Si", 0.7881, 0.057, 0.8414], ["Si", 0.2461, 0.7456, 0.8568], ["O", 0.2594, 0.7633, 0.9474], ["Al", 0.9329, 0.372, 0.6998], ["Si", 0.3925, 0.7454, 0.935], ["N", 0.0015, 0.4982, 0.9558], ["O", 0.8026, 0.0647, 0.9147], ["O", 0.4309, 0.7795, 0.7754], ["Al", 0.1717, 0.2735, 0.9284], ["Si", 0.3437, 0.1248, 0.7994], ["O", 0.1324, 0.5398, 0.6809], ["N", 0.5284, 0.8538, 0.9142], ["O", 0.2356, 0.4602, 0.7705], ["N", 0.6848, 0.06, 0.7751], ["O", 0.739, 0.6739, 0.8662], ["O", 0.2124, 0.5942, 0.8689], ["O", 0.0284, 0.5967, 0.9096], ["O", 0.4204, 0.8385, 0.854], ["N", 0.3469, 0.3829, 0.914], ["O", 0.4822, 0.5353, 0.6319], ["N", 0.0296, 0.0999, 0.6276], ["Al", 0.3824, 0.5011, 0.9447], ["O", 0.9082, 0.1981, 0.8595], ["Al", 0.6772, 0.5892, 0.7487], ["O", 0.1675, 0.8387, 0.6338], ["O", 0.7381, 0.5728, 0.7805], ["N", 0.5604, 0.0357, 0.9558], ["Si", 0.144, 0.5422, 0.6469], ["O", 0.613, 0.42, 0.7313], ["Al", 0.8971, 0.9682, 0.9262], ["O", 0.9461, 0.7318, 0.6756], ["Si", 0.0047, 0.1438, 0.6971], ["N", 0.7513, 0.9159, 0.9559], ["O", 0.1744, 0.0187, 0.7969], ["Si", 0.1948, 0.0267, 0.9473], ["Al", 0.3766, 0.6087, 0.757], ["O", 0.5377, 0.503, 0.9617], ["O", 0.1014, 0.7028, 0.7172], ["N", 0.4371, 0.0339, 0.7997], ["O", 0.8789, 0.7184, 0.6262], ["N", 0.9622, 0.9144, 0.8924], ["Si", 0.1439, 0.9522, 0.8878], ["O", 0.0727, 0.3028, 0.9041], ["O", 0.6843, 0.2938, 0.7978], ["Al", 0.9255, 0.6397, 0.7105], ["Al", 0.5417, 0.817, 0.8754], ["Al", 0.0822, 0.31, 0.8427], ["O", 0.2542, 0.3706, 0.8581], ["O", 0.4724, 0.9706, 0.6271], ["Al", 0.7762, 0.472, 0.8009], ["N", 0.8945, 0.9677, 0.7026], ["N", 0.2542, 0.1294, 0.8792], ["Si", 0.8893, 0.4709, 0.9267], ["Si", 0.2612, 0.3124, 0.7001], ["N", 0.9284, 0.2266, 0.681], ["Si", 0.1395, 0.6063, 0.9338], ["Al", 0.3617, 0.8424, 0.8033], ["Si", 0.8444, 0.8424, 0.8644], ["O", 0.812, 0.6923, 0.9635], ["N", 0.0699, 0.4159, 0.8166], ["Al", 0.4915, 0.255, 0.6561], ["O", 0.1802, 0.8418, 0.8705], ["Si", 0.176, 0.142, 0.6452], ["O", 0.9126, 0.5489, 0.8241], ["Al", 0.9533, 0.2055, 0.6442], ["Si", 0.5184, 0.168, 0.9467], ["Si", 0.0788, 0.4102, 0.7801], ["Si", 0.6413, 0.3722, 0.6994], ["Si", 0.9913, 0.7007, 0.6442], ["O", 0.9658, 0.2508, 0.7702], ["N", 0.7858, 0.1342, 0.6261], ["O", 0.4812, 0.6283, 0.876], ["N", 0.2986, 0.6874, 0.6349], ["Si", 0.0584, 0.566, 0.8132], ["N", 0.5854, 0.4304, 0.6707], ["O", 0.3699, 0.2237, 0.8279], ["N", 0.3553, 0.1386, 0.9598], ["N", 0.3306, 0.1787, 0.6329], ["Si", 0.6564, 0.9742, 0.9368], ["O", 0.2211, 0.3655, 0.962], ["Al", 0.5645, 0.9153, 0.7519], ["O", 0.0394, 0.5385, 0.778], ["O", 0.5049, 0.9737, 0.7243], ["Si", 0.8501, 0.093, 0.778], ["N", 0.728, 0.9098, 0.8604], ["O", 0.1174, 0.2638, 0.7194], ["O", 0.0836, 0.0913, 0.9394], ["O", 0.6119, 0.237, 0.6313], ["O", 0.7613, 0.5017, 0.9277], ["O", 0.1132, 0.3889, 0.6324], ["O", 0.6574, 0.8347, 0.7391], ["O", 0.1115, 0.1662, 0.8332], ["Si", 0.6391, 0.1046, 0.6413], ["O", 0.4952, 0.5414, 0.7532], ["Si", 0.2617, 0.2235, 0.8508], ["Al", 0.8973, 0.2294, 0.8975], ["O", 0.5092, 0.1982, 0.914], ["Si", 0.8216, 0.8854, 0.7341], ["N", 0.8205, 0.4491, 0.7002], ["O", 0.3549, 0.9127, 0.6763], ["O", 0.8294, 0.3267, 0.9099], ["O", 0.6343, 0.6322, 0.9168], ["N", 0.0044, 0.5579, 0.6343], ["Si", 0.6911, 0.5807, 0.9434], ["Al", 0.2913, 0.5004, 0.8873], ["Al", 0.4216, 0.2774, 0.8988], ["O", 0.4043, 0.2378, 0.7747], ["O", 0.8771, 0.0556, 0.8114], ["O", 0.1012, 0.9223, 0.9725], ["N", 0.277, 0.5811, 0.9219], ["O", 0.8966, 0.9896, 0.7615], ["O", 0.3531, 0.2761, 0.7194], ["N", 0.2015, 0.7225, 0.8212], ["N", 0.816, 0.7234, 0.7253], ["Al", 0.811, 0.7843, 0.6864], ["O", 0.4368, 0.6797, 0.9633], ["O", 0.3186, 0.6496, 0.7257], ["Si", 0.6185, 0.1275, 0.8002], ["Si", 0.1625, 0.5974, 0.7161], ["Si", 0.3252, 0.8479, 0.6452], ["O", 0.6388, 0.3024, 0.9636], ["O", 0.1936, 0.9429, 0.9198], ["O", 0.3617, 0.4604, 0.6823]]}, "structure_after_r2scan": {"lattice_angstrom": [[9.567, 5.524, 0.0], [-9.567, 5.524, 0.0], [0.0, 0.0, 47.397]], "sites_fractional": [["Ga", 0.9903, 0.5047, 0.5948], ["Ga", 0.159, 0.8343, 0.5912], ["Ga", 0.9986, 0.0113, 0.5922], ["Ga", 0.1558, 0.3382, 0.5935], ["Ga", 0.3247, 0.666, 0.5952], ["Ga", 0.3289, 0.1708, 0.5937], ["Ga", 0.4919, 0.5017, 0.5956], ["Ga", 0.6643, 0.8358, 0.5858], ["Ga", 0.4887, 0.9955, 0.5878], ["Ga", 0.6557, 0.3219, 0.5934], ["Ga", 0.8311, 0.6704, 0.5902], ["Ga", 0.8205, 0.1636, 0.5893], ["N", 0.1601, 0.6681, 0.5786], ["N", 0.3244, 0.0011, 0.5782], ["N", 0.1681, 0.1778, 0.578], ["N", 0.3261, 0.5023, 0.5802], ["N", 0.4926, 0.8281, 0.5783], ["N", 0.4977, 0.3373, 0.5805], ["N", 0.6605, 0.6657, 0.5791], ["N", 0.83, 0.0001, 0.5764], ["N", 0.6538, 0.1625, 0.5761], ["N", 0.8215, 0.4947, 0.5797], ["N", 0.9991, 0.8426, 0.5778], ["N", 0.9899, 0.3365, 0.5788], ["Ga", 0.1657, 0.6664, 0.5377], ["Ga", 0.3307, 0.0005, 0.5369], ["Ga", 0.1678, 0.1691, 0.5375], ["Ga", 0.3319, 0.4999, 0.5385], ["Ga", 0.4972, 0.8314, 0.5364], ["Ga", 0.4999, 0.334, 0.5385], ["Ga", 0.6653, 0.6645, 0.537], ["Ga", 0.8349, 0.0009, 0.5358], ["Ga", 0.6657, 0.1673, 0.5359], ["Ga", 0.8322, 0.498, 0.5379], ["Ga", 0.001, 0.8357, 0.537], ["Ga", 0.0001, 0.335, 0.5377], ["N", 0.0, 0.5, 0.5237], ["N", 0.1667, 0.8333, 0.5237], ["N", 0.0, 0.0, 0.5237], ["N", 0.1667, 0.3333, 0.5237], ["N", 0.3333, 0.6667, 0.5237], ["N", 0.3333, 0.1667, 0.5237], ["N", 0.5, 0.5, 0.5237], ["N", 0.6667, 0.8333, 0.5237], ["N", 0.5, 0.0, 0.5237], ["N", 0.6667, 0.3333, 0.5237], ["N", 0.8333, 0.6667, 0.5237], ["N", 0.8333, 0.1667, 0.5237], ["Ga", 0.0, 0.5, 0.4824], ["Ga", 0.1667, 0.8333, 0.4824], ["Ga", 0.0, 0.0, 0.4824], ["Ga", 0.1667, 0.3333, 0.4824], ["Ga", 0.3333, 0.6667, 0.4824], ["Ga", 0.3333, 0.1667, 0.4824], ["Ga", 0.5, 0.5, 0.4824], ["Ga", 0.6667, 0.8333, 0.4824], ["Ga", 0.5, 0.0, 0.4824], ["Ga", 0.6667, 0.3333, 0.4824], ["Ga", 0.8333, 0.6667, 0.4824], ["Ga", 0.8333, 0.1667, 0.4824], ["N", 0.1667, 0.6667, 0.4689], ["N", 0.3333, 1.0, 0.4689], ["N", 0.1667, 0.1667, 0.4689], ["N", 0.3333, 0.5, 0.4689], ["N", 0.5, 0.8333, 0.4689], ["N", 0.5, 0.3333, 0.4689], ["N", 0.6667, 0.6667, 0.4689], ["N", 0.8333, 1.0, 0.4689], ["N", 0.6667, 0.1667, 0.4689], ["N", 0.8333, 0.5, 0.4689], ["N", 0.0, 0.8333, 0.4689], ["N", 1.0, 0.3333, 0.4689], ["Ga", 0.1667, 0.6667, 0.4276], ["Ga", 0.3333, 1.0, 0.4276], ["Ga", 0.1667, 0.1667, 0.4276], ["Ga", 0.3333, 0.5, 0.4276], ["Ga", 0.5, 0.8333, 0.4276], ["Ga", 0.5, 0.3333, 0.4276], ["Ga", 0.6667, 0.6667, 0.4276], ["Ga", 0.8333, 1.0, 0.4276], ["Ga", 0.6667, 0.1667, 0.4276], ["Ga", 0.8333, 0.5, 0.4276], ["Ga", 0.0, 0.8333, 0.4276], ["Ga", 1.0, 0.3333, 0.4276], ["N", 0.0, 0.5, 0.4141], ["N", 0.1667, 0.8333, 0.4141], ["N", 0.0, 0.0, 0.4141], ["N", 0.1667, 0.3333, 0.4141], ["N", 0.3333, 0.6667, 0.4141], ["N", 0.3333, 0.1667, 0.4141], ["N", 0.5, 0.5, 0.4141], ["N", 0.6667, 0.8333, 0.4141], ["N", 0.5, 0.0, 0.4141], ["N", 0.6667, 0.3333, 0.4141], ["N", 0.8333, 0.6667, 0.4141], ["N", 0.8333, 0.1667, 0.4141], ["Ga", 0.0, 0.5, 0.3728], ["Ga", 0.1667, 0.8333, 0.3728], ["Ga", 0.0, 0.0, 0.3728], ["Ga", 0.1667, 0.3333, 0.3728], ["Ga", 0.3333, 0.6667, 0.3728], ["Ga", 0.3333, 0.1667, 0.3728], ["Ga", 0.5, 0.5, 0.3728], ["Ga", 0.6667, 0.8333, 0.3728], ["Ga", 0.5, 0.0, 0.3728], ["Ga", 0.6667, 0.3333, 0.3728], ["Ga", 0.8333, 0.6667, 0.3728], ["Ga", 0.8333, 0.1667, 0.3728], ["N", 0.1667, 0.6667, 0.3593], ["N", 0.3333, 1.0, 0.3593], ["N", 0.1667, 0.1667, 0.3593], ["N", 0.3333, 0.5, 0.3593], ["N", 0.5, 0.8333, 0.3593], ["N", 0.5, 0.3333, 0.3593], ["N", 0.6667, 0.6667, 0.3593], ["N", 0.8333, 1.0, 0.3593], ["N", 0.6667, 0.1667, 0.3593], ["N", 0.8333, 0.5, 0.3593], ["N", 0.0, 0.8333, 0.3593], ["N", 1.0, 0.3333, 0.3593], ["H", 0.3333, 1.0, 0.3378], ["H", 0.1667, 0.1667, 0.3378], ["H", 0.3333, 0.5, 0.3378], ["H", 0.5, 0.8333, 0.3378], ["H", 0.6667, 0.6667, 0.3378], ["H", 0.6667, 0.1667, 0.3378], ["H", 0.8333, 0.5, 0.3378], ["H", 0.0, 0.8333, 0.3378], ["H", 1.0, 0.3333, 0.3378], ["Ga", 0.0001, 0.4984, 0.9955], ["Ga", 0.1666, 0.837, 0.0007], ["Ga", 0.0134, 0.9881, 0.0026], ["Ga", 0.1752, 0.3342, 0.0002], ["Ga", 0.3494, 0.6717, 1.0], ["Ga", 0.3429, 0.1659, 0.9992], ["Ga", 0.5095, 0.5006, 0.0021], ["Ga", 0.6821, 0.8388, 0.9936], ["Ga", 0.5127, 0.0012, 0.9964], ["Ga", 0.6679, 0.3286, 0.0008], ["Ga", 0.8322, 0.6654, 0.0011], ["Ga", 0.8398, 0.1622, 0.0052], ["N", 0.1727, 0.6666, 0.0105], ["N", 0.3424, 0.9967, 0.013], ["N", 0.1736, 0.165, 0.0131], ["N", 0.3404, 0.5014, 0.014], ["N", 0.5153, 0.8398, 0.0121], ["N", 0.5031, 0.3319, 0.0148], ["N", 0.6688, 0.6725, 0.0139], ["N", 0.8472, 0.9983, 0.0132], ["N", 0.6743, 0.1646, 0.0143], ["N", 0.8356, 0.4974, 0.0124], ["N", 0.9965, 0.8191, 0.0176], ["N", 0.006, 0.3346, 0.0123], ["Ga", 0.1673, 0.6667, 0.0532], ["Ga", 0.3352, 0.9994, 0.054], ["Ga", 0.1682, 0.1668, 0.0545], ["Ga", 0.3348, 0.5009, 0.0548], ["Ga", 0.5034, 0.8357, 0.0533], ["Ga", 0.4998, 0.3329, 0.0551], ["Ga", 0.6671, 0.6689, 0.0545], ["Ga", 0.8339, 0.9972, 0.0548], ["Ga", 0.6658, 0.1658, 0.0551], ["Ga", 0.834, 0.5001, 0.0539], ["Ga", 0.9992, 0.831, 0.0568], ["Ga", 0.0017, 0.3352, 0.0545], ["N", 0.0, 0.5, 0.0683], ["N", 0.1667, 0.8333, 0.0683], ["N", 0.0, 0.0, 0.0683], ["N", 0.1667, 0.3333, 0.0683], ["N", 0.3333, 0.6667, 0.0683], ["N", 0.3333, 0.1667, 0.0683], ["N", 0.5, 0.5, 0.0683], ["N", 0.6667, 0.8333, 0.0683], ["N", 0.5, 0.0, 0.0683], ["N", 0.6667, 0.3333, 0.0683], ["N", 0.8333, 0.6667, 0.0683], ["N", 0.8333, 0.1667, 0.0683], ["Ga", 0.0, 0.5, 0.1096], ["Ga", 0.1667, 0.8333, 0.1096], ["Ga", 0.0, 0.0, 0.1096], ["Ga", 0.1667, 0.3333, 0.1096], ["Ga", 0.3333, 0.6667, 0.1096], ["Ga", 0.3333, 0.1667, 0.1096], ["Ga", 0.5, 0.5, 0.1096], ["Ga", 0.6667, 0.8333, 0.1096], ["Ga", 0.5, 0.0, 0.1096], ["Ga", 0.6667, 0.3333, 0.1096], ["Ga", 0.8333, 0.6667, 0.1096], ["Ga", 0.8333, 0.1667, 0.1096], ["N", 0.1667, 0.6667, 0.1231], ["N", 0.3333, 1.0, 0.1231], ["N", 0.1667, 0.1667, 0.1231], ["N", 0.3333, 0.5, 0.1231], ["N", 0.5, 0.8333, 0.1231], ["N", 0.5, 0.3333, 0.1231], ["N", 0.6667, 0.6667, 0.1231], ["N", 0.8333, 1.0, 0.1231], ["N", 0.6667, 0.1667, 0.1231], ["N", 0.8333, 0.5, 0.1231], ["N", 0.0, 0.8333, 0.1231], ["N", 1.0, 0.3333, 0.1231], ["Ga", 0.1667, 0.6667, 0.1644], ["Ga", 0.3333, 1.0, 0.1644], ["Ga", 0.1667, 0.1667, 0.1644], ["Ga", 0.3333, 0.5, 0.1644], ["Ga", 0.5, 0.8333, 0.1644], ["Ga", 0.5, 0.3333, 0.1644], ["Ga", 0.6667, 0.6667, 0.1644], ["Ga", 0.8333, 1.0, 0.1644], ["Ga", 0.6667, 0.1667, 0.1644], ["Ga", 0.8333, 0.5, 0.1644], ["Ga", 0.0, 0.8333, 0.1644], ["Ga", 1.0, 0.3333, 0.1644], ["N", 0.0, 0.5, 0.1779], ["N", 0.1667, 0.8333, 0.1779], ["N", 0.0, 0.0, 0.1779], ["N", 0.1667, 0.3333, 0.1779], ["N", 0.3333, 0.6667, 0.1779], ["N", 0.3333, 0.1667, 0.1779], ["N", 0.5, 0.5, 0.1779], ["N", 0.6667, 0.8333, 0.1779], ["N", 0.5, 0.0, 0.1779], ["N", 0.6667, 0.3333, 0.1779], ["N", 0.8333, 0.6667, 0.1779], ["N", 0.8333, 0.1667, 0.1779], ["Ga", 0.0, 0.5, 0.2192], ["Ga", 0.1667, 0.8333, 0.2192], ["Ga", 0.0, 0.0, 0.2192], ["Ga", 0.1667, 0.3333, 0.2192], ["Ga", 0.3333, 0.6667, 0.2192], ["Ga", 0.3333, 0.1667, 0.2192], ["Ga", 0.5, 0.5, 0.2192], ["Ga", 0.6667, 0.8333, 0.2192], ["Ga", 0.5, 0.0, 0.2192], ["Ga", 0.6667, 0.3333, 0.2192], ["Ga", 0.8333, 0.6667, 0.2192], ["Ga", 0.8333, 0.1667, 0.2192], ["N", 0.1667, 0.6667, 0.2327], ["N", 0.3333, 1.0, 0.2327], ["N", 0.1667, 0.1667, 0.2327], ["N", 0.3333, 0.5, 0.2327], ["N", 0.5, 0.8333, 0.2327], ["N", 0.5, 0.3333, 0.2327], ["N", 0.6667, 0.6667, 0.2327], ["N", 0.8333, 1.0, 0.2327], ["N", 0.6667, 0.1667, 0.2327], ["N", 0.8333, 0.5, 0.2327], ["N", 0.0, 0.8333, 0.2327], ["N", 1.0, 0.3333, 0.2327], ["H", 0.3333, 1.0, 0.2542], ["H", 0.1667, 0.1667, 0.2542], ["H", 0.3333, 0.5, 0.2542], ["H", 0.5, 0.8333, 0.2542], ["H", 0.6667, 0.6667, 0.2542], ["H", 0.6667, 0.1667, 0.2542], ["H", 0.8333, 0.5, 0.2542], ["H", 0.0, 0.8333, 0.2542], ["H", 1.0, 0.3333, 0.2542], ["Si", 0.5861, 0.5702, 0.8838], ["Al", 0.4367, 0.3391, 0.7494], ["N", 0.5279, 0.1833, 0.6902], ["Si", 0.5122, 0.524, 0.6663], ["O", 0.6339, 0.6837, 0.6742], ["O", 0.0371, 0.4362, 0.7287], ["Al", 0.0209, 0.9961, 0.8148], ["Si", 0.4973, 0.0185, 0.6948], ["O", 0.9294, 0.8637, 0.8377], ["O", 0.5292, 0.4098, 0.8769], ["O", 0.6643, 0.0862, 0.8309], ["O", 0.6157, 0.0224, 0.6722], ["N", 0.1491, 0.1628, 0.6784], ["Si", 0.7775, 0.0479, 0.8419], ["Si", 0.2324, 0.7377, 0.8566], ["O", 0.2483, 0.7569, 0.9478], ["Al", 0.9222, 0.3584, 0.701], ["Si", 0.3817, 0.7406, 0.9349], ["N", 0.9921, 0.494, 0.9561], ["O", 0.792, 0.0612, 0.9153], ["O", 0.4227, 0.7648, 0.7774], ["Al", 0.1621, 0.2712, 0.9289], ["Si", 0.3339, 0.1106, 0.8002], ["O", 0.133, 0.5344, 0.6813], ["N", 0.5167, 0.8494, 0.9139], ["O", 0.2137, 0.4586, 0.7723], ["N", 0.6727, 0.0415, 0.776], ["O", 0.7302, 0.6683, 0.8677], ["O", 0.2039, 0.5907, 0.87], ["O", 0.0187, 0.5922, 0.9098], ["O", 0.4086, 0.828, 0.8514], ["N", 0.3369, 0.3775, 0.9145], ["O", 0.4734, 0.5218, 0.6325], ["N", 0.0216, 0.0847, 0.6288], ["Al", 0.3756, 0.4982, 0.9444], ["O", 0.8981, 0.1876, 0.8604], ["Al", 0.6675, 0.5765, 0.7496], ["O", 0.1632, 0.8299, 0.6345], ["O", 0.7412, 0.5602, 0.7793], ["N", 0.5511, 0.031, 0.9561], ["Si", 0.1413, 0.5333, 0.6475], ["O", 0.6043, 0.4079, 0.7314], ["Al", 0.8887, 0.9663, 0.9263], ["O", 0.94, 0.7211, 0.6764], ["Si", 0.998, 0.132, 0.6985], ["N", 0.7427, 0.9145, 0.9563], ["O", 0.1643, 0.0057, 0.7983], ["Si", 0.1863, 0.0245, 0.9472], ["Al", 0.3649, 0.5945, 0.7589], ["O", 0.5301, 0.5002, 0.9623], ["O", 0.0939, 0.6898, 0.7184], ["N", 0.4279, 0.0215, 0.8011], ["O", 0.8759, 0.7099, 0.6267], ["N", 0.9516, 0.9086, 0.8936], ["Si", 0.1335, 0.9468, 0.8881], ["O", 0.0596, 0.2985, 0.9055], ["O", 0.6817, 0.2816, 0.796], ["Al", 0.918, 0.6286, 0.7118], ["Al", 0.5298, 0.8103, 0.8747], ["Al", 0.0709, 0.2979, 0.8437], ["O", 0.2432, 0.3612, 0.8589], ["O", 0.4673, 0.9632, 0.6277], ["Al", 0.7937, 0.4605, 0.7968], ["N", 0.8876, 0.9566, 0.704], ["N", 0.2429, 0.1236, 0.8799], ["Si", 0.8793, 0.4668, 0.9266], ["Si", 0.2553, 0.2995, 0.7009], ["N", 0.9229, 0.216, 0.682], ["Si", 0.1296, 0.6002, 0.9337], ["Al", 0.3573, 0.8304, 0.8065], ["Si", 0.8347, 0.836, 0.8654], ["O", 0.8033, 0.6899, 0.9639], ["N", 0.057, 0.4061, 0.8185], ["Al", 0.4851, 0.2425, 0.6568], ["O", 0.1726, 0.8364, 0.8713], ["Si", 0.1691, 0.1295, 0.6461], ["O", 0.8931, 0.5318, 0.8275], ["Al", 0.9487, 0.1938, 0.6455], ["Si", 0.5088, 0.163, 0.9466], ["Si", 0.0555, 0.395, 0.7823], ["Si", 0.6355, 0.3609, 0.6999], ["Si", 0.9851, 0.6896, 0.6453], ["O", 0.9533, 0.2351, 0.7718], ["N", 0.782, 0.126, 0.6269], ["O", 0.4705, 0.6223, 0.8763], ["N", 0.2953, 0.6791, 0.6351], ["Si", 0.0392, 0.5523, 0.8166], ["N", 0.577, 0.4171, 0.6712], ["O", 0.3594, 0.2123, 0.8284], ["N", 0.3468, 0.1352, 0.96], ["N", 0.3239, 0.167, 0.6337], ["Si", 0.6456, 0.9688, 0.9366], ["O", 0.2147, 0.364, 0.9625], ["Al", 0.5529, 0.8974, 0.7533], ["O", 0.9863, 0.5036, 0.781], ["O", 0.4999, 0.9595, 0.7248], ["Si", 0.8376, 0.0765, 0.7792], ["N", 0.7164, 0.9009, 0.8611], ["O", 0.1127, 0.251, 0.7206], ["O", 0.0748, 0.0893, 0.9403], ["O", 0.6076, 0.2286, 0.6316], ["O", 0.7523, 0.4989, 0.9284], ["O", 0.1101, 0.3791, 0.6328], ["O", 0.6487, 0.8186, 0.7407], ["O", 0.1014, 0.1571, 0.8334], ["Si", 0.6351, 0.0964, 0.6422], ["O", 0.4815, 0.5226, 0.755], ["Si", 0.2515, 0.2143, 0.8508], ["Al", 0.8857, 0.2246, 0.8976], ["O", 0.4983, 0.1927, 0.9141], ["Si", 0.8131, 0.8717, 0.7354], ["N", 0.8141, 0.4387, 0.7007], ["O", 0.3496, 0.9006, 0.6769], ["O", 0.8175, 0.3212, 0.9104], ["O", 0.6199, 0.626, 0.9173], ["N", 0.0007, 0.5483, 0.635], ["Si", 0.6821, 0.5787, 0.9435], ["Al", 0.2824, 0.4947, 0.8872], ["Al", 0.4103, 0.2712, 0.8988], ["O", 0.3924, 0.2217, 0.7751], ["O", 0.8666, 0.0434, 0.8125], ["O", 0.0957, 0.9206, 0.9728], ["N", 0.2673, 0.5757, 0.9222], ["O", 0.8878, 0.9748, 0.763], ["O", 0.3475, 0.2611, 0.7195], ["N", 0.1848, 0.7105, 0.8213], ["N", 0.8078, 0.711, 0.7259], ["Al", 0.8032, 0.7733, 0.6879], ["O", 0.4285, 0.6771, 0.9632], ["O", 0.3116, 0.6363, 0.7269], ["Si", 0.6092, 0.1164, 0.8002], ["Si", 0.1563, 0.5855, 0.7168], ["Si", 0.3212, 0.8389, 0.6457], ["O", 0.6294, 0.2969, 0.9639], ["O", 0.1828, 0.9376, 0.9203], ["O", 0.3545, 0.4481, 0.6833]]}, "definitions": "The barrier for holes is the channel's valence edge less the insulator's, and that for electrons is the insulator's conduction edge less the channel's. By our own rule, the glass's valence edge passes over one filled level for every 20 anions, which in oxides usually puts it 0.2 to 0.7 eV under the highest, and with nitrogen can put it further. Its conduction edge passes over up to as many empty levels that are spread over fewer than ten atoms.", "run_times": ["r²SCAN and HSE06 on the channel's crystal (4 atoms): 11 s on 16 vCPUs (Intel Xeon).", "melt, quench and vibrations of the glass with PET-MAD, 6 runs (123 atoms): 1,863 to 3,898 s each on 4 vCPUs (AMD EPYC).", "r²SCAN relaxation of the glass in the DFT code, 6 runs (123 atoms): 107 to 436 s each on 16 vCPUs (AMD EPYC, Intel Xeon).", "levels of the glass in the DFT code, once with HSE06 and twice with dielectric-dependent PBE0, 6 runs (123 atoms): 166 to 406 s each on 16 vCPUs (AMD EPYC, Intel Xeon).", "melt and quench of the insulator on the channel with PET-MAD, 10 runs (304 atoms): 1,419 to 1,683 s each on 16 vCPUs (AMD EPYC).", "r²SCAN relaxation of the stack in the DFT code, 10 runs (394 atoms): 332 to 1,007 s each on 16 vCPUs (Intel Xeon)."]}